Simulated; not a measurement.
{"formula": "Sn4Te3Se", "space_group": "Cmmm", "property": "Seebeck coefficient against doping and temperature", "of": {"carriers": "holes"}, "method": {"name": "Boltzmann equation at a constant relaxation time, on HSE06's bands with spin–orbit coupling, as our own script fitted them to its levels and r²SCAN's", "program": "The DFT code and BoltzTraP2 26.3.1", "known_error": "In our tests on five undoped semimetals at 300 K, it had the wrong sign in two, and missed the measured coefficients by 8 to 79 μV/K, while it gave another, Fe₂VAl, a false gap of about 1 eV. In later tests with the DFT code on ScAs and WSi₂, whose bands overlap by over 1 eV, it had the right signs, and missed their small coefficients by up to 7 μV/K. Our only test on a doped crystal whose bands overlap by over 0.1 eV in r²SCAN was Cu₃SbSe₄, which is really a semiconductor, and there it missed measured coefficients by up to 370 μV/K."}, "notes": ["BoltzTraP2 interpolated the bands from 609 k-points that symmetry leaves distinct, and misses further points near the edges by about 5 meV.", "Each mass is that of one parabolic band with as many holes and the same conductivity or Seebeck coefficient. Those are of the holes alone, and count the undoped crystal's own among them.", "The values without an axis are for grains of all orientations side by side.", "While one sign of carrier conducts, the coefficient depends on how the relaxation time changes with energy, and not on its length. The second set of values has scattering in proportion to the density of states, which in doped crystals missed measurements by more, nearly always falling short, and sometimes had the wrong sign. Among undoped semimetals it had the measured sign in CoSi, NbP, NbAs, TaAs and ScAs, but on r²SCAN's bands not in Fe₂VAl.", "Doping only moves the Fermi level in the static crystal's bands, which is crude at 10²¹ per cm³. Phonon drag and polarons are left out, and whether the crystal can be so doped or so heated isn't calculated."], "caution": "Some of these results are doubtful; see the notes after them.", "structure": {"cell": {"a": 8.828, "b": 12.493, "c": 4.419}, "sites": [["Sn", "4g", 0.239, 0, 0], ["Sn", "4j", 0, 0.2441, 0.5], ["Te", "2c", 0.5, 0, 0.5], ["Te", "4e", 0.25, 0.25, 0], ["Se", "2d", 0, 0, 0.5]], "relaxed_in": "r²SCAN+rVV10", "starting_structure": "a calculated one from the Alexandria database"}, "values": {"net_doping_per_cm3": [1e+18, 1e+19, 1e+20, 1e+21], "seebeck_coefficient_microvolt_per_K": {"300 K": [-12, 56, 67, null], "600 K": [13, 68, 132, null], "900 K": [44, 74, 171, null]}, "seebeck_coefficient_with_scattering_by_density_of_states_microvolt_per_K": {"300 K": [48, -4, 13, null], "600 K": [28, 14, 0, null], "900 K": [23, 19, 2, null]}, "seebeck_coefficient_by_axis_microvolt_per_K": {"a": {"300 K": [-8, 59, 64, null], "600 K": [23, 73, 127, null], "900 K": [52, 80, 168, null]}, "b": {"300 K": [-53, 45, 79, null], "600 K": [-28, 45, 146, null], "900 K": [17, 52, 178, null]}, "c": {"300 K": [12, 59, 62, null], "600 K": [33, 78, 126, null], "900 K": [58, 85, 170, null]}}, "conductivity_over_relaxation_time_1e18_per_ohm_m_s": {"300 K": [2.5, 3.6, 20, null], "600 K": [4.8, 5.2, 20, null], "900 K": [8.7, 9.0, 20, null]}, "conductivity_over_relaxation_time_by_axis_1e18_per_ohm_m_s": {"a": {"300 K": [2.8, 4.1, 21, null], "600 K": [5.2, 5.7, 21, null], "900 K": [9.2, 9.6, 21, null]}, "b": {"300 K": [1.9, 2.3, 17, null], "600 K": [3.9, 3.9, 16, null], "900 K": [7.6, 7.7, 17, null]}, "c": {"300 K": [2.8, 4.4, 21, null], "600 K": [5.2, 5.9, 21, null], "900 K": [9.2, 9.7, 21, null]}}, "undoped_seebeck_coefficient_microvolt_per_K": {"300 K": -24, "600 K": 6, "900 K": 40}, "undoped_seebeck_coefficient_with_scattering_by_density_of_states_microvolt_per_K": {"300 K": 54, "600 K": 30, "900 K": 24}, "undoped_seebeck_coefficient_by_axis_microvolt_per_K": {"a": {"300 K": -19, "600 K": 17, "900 K": 49}, "b": {"300 K": -67, "600 K": -36, "900 K": 13}, "c": {"300 K": 1, "600 K": 27, "900 K": 54}}, "undoped_conductivity_over_relaxation_time_1e18_per_ohm_m_s": {"300 K": 2.5, "600 K": 4.7, "900 K": 8.7}, "undoped_conductivity_over_relaxation_time_by_axis_1e18_per_ohm_m_s": {"a": {"300 K": 2.8, "600 K": 5.2, "900 K": 9.2}, "b": {"300 K": 2.0, "600 K": 3.9, "900 K": 7.6}, "c": {"300 K": 2.8, "600 K": 5.2, "900 K": 9.2}}, "undoped_carriers_of_each_sign_per_cm3": {"300 K": 3.8e+18, "600 K": 1e+19, "900 K": 2.4e+19}, "fermi_level_below_the_valence_band_top_eV": {"300 K": [0.1, 0.16, 0.35, null], "600 K": [0.12, 0.15, 0.32, null], "900 K": [0.13, 0.15, 0.28, null]}, "conductivity_mass_in_electron_masses": {"300 K": [0.063, 0.082, 0.14, null], "600 K": [0.096, 0.1, 0.15, null], "900 K": [0.13, 0.13, 0.15, null]}, "seebeck_mass_in_electron_masses": {"300 K": [0.084, 0.11, 0.5, null], "600 K": [0.17, 0.2, 0.56, null], "900 K": [0.38, 0.4, 0.64, null]}, "highest_power_factor_over_relaxation_time_1e10_W_per_m_K2_s": {"300 K": 24, "600 K": 69, "900 K": 110}, "doping_at_that_power_factor_per_cm3": {"300 K": 5e+20, "600 K": 5e+20, "900 K": 6e+20}, "seebeck_coefficient_at_that_power_factor_microvolt_per_K": {"300 K": 52, "600 K": 90, "900 K": 116}, "with_a_coefficient_of_at_least_100_microvolt_per_K": {"highest_power_factor_over_relaxation_time_1e10_W_per_m_K2_s": {"600 K": 66}, "doping_at_that_power_factor_per_cm3": {"600 K": 4e+20}, "seebeck_coefficient_at_that_power_factor_microvolt_per_K": {"600 K": 100}}, "overlap_of_these_bands_eV": 0.07}, "ground_state": {"method": "r²SCAN+rVV10", "program": "dft", "energy_above_hull_meV_per_atom": 23, "magnetic_order": "none"}, "notes_on_the_results": {"notes": ["The bands are r²SCAN's, corrected by a fit to HSE06's own levels at 50 k-points. Near the edges the fit misses a point that is left out of it by about 17 meV, on average.", "The bands have an overlap of 0.07 eV, against an overlap of 0.12 eV in r²SCAN with spin–orbit coupling. A narrow gap or an overlap can change much with the method, and these results with it. HSE06 was made self-consistent on a thin k-mesh, which can widen a narrow gap by about 0.05 eV.", "Within 0.3 eV of their top, the valence bands have maxima at Γ (one valley), at the zone-boundary point k = (0, 1, 0.5) (one valley, 0.01 eV lower) and at Γ (one valley, 0.28 eV lower). Here k is in the reciprocal axes of the conventional cell. Near the conduction band's bottom the fit misses one of HSE06's own levels by 39 meV. Valleys with a barrier of under 15 meV between them count as one.", "If the real crystal has a gap, even HSE06 may leave it too narrow or closed, since the structure was relaxed without one, which can move the bonds that set it.", "The undoped crystal's own electrons and holes change the coefficient by 10 μV/K or more up to 10¹⁹ per cm³ at 300 K, up to 10¹⁹ at 600 K and up to 10²⁰ at 900 K, and the second set's often at heavier doping and lower temperature too. Those values, of which some even have their sign reversed, hang on the overlap, and on giving electrons and holes the same relaxation time.", "The undoped values hang on the overlap, and the coefficient above all on the assumption that electrons and holes have the same relaxation time. At 300 K the two sets disagree even in its sign, so the bands alone don't settle it.", "A null Seebeck coefficient at one doping is where the Fermi level would lie over 0.5 eV beyond the overlap, which wasn't calculated.", "The highest power factor is sought among the dopings of 10¹⁷ to 10²¹ per cm³ that give the coefficient the carriers' own sign, and leave the Fermi level within 0.5 eV of the overlap. At 300 and 600 K its coefficient is under 100 μV/K in size, so the carriers' own conduction of heat would leave a poor thermoelectric.", "The remaining notes are on the crystal's structure and ground state.", "The ground state's bands, in r²SCAN+rVV10, touch or overlap only slightly, and that functional can close a real gap."]}, "run_times": {"this_property": ["r²SCAN single point, 2 runs (8 atoms): 4 s (45 k-points) and 14 s (384 k-points) on 4 vCPUs (AMD EPYC).", "r²SCAN single point with band energies, 2 runs (8 atoms, 225 k-points): 9 s (bands at 166 k-points) and 21 s (bands at 519 k-points) on 16 vCPUs.", "r²SCAN single point with band energies, 2 runs (8 atoms, 225 k-points): 11 s (bands at 32 k-points) and 17 s (bands at 10 k-points) on 4 vCPUs.", "r²SCAN+SOC single point with band energies, 11 runs (8 atoms, 240 k-points): from 15 s (bands at 14 k-points) to 82 s (bands at 85 k-points) on 16 vCPUs, summing to 6.8 min.", "Gaussian-process model of a hybrid's correction to the bands, 4 runs: 2 s each on 4 vCPUs (AMD EPYC), summing to 8 s.", "HSE06+SOC single point with band energies, 3 runs (8 atoms, 16 k-points, light settings): from 77 s (bands at 12 k-points) to 2.3 min (bands at 18 k-points) on 16 vCPUs, summing to 4.9 min.", "BoltzTraP2, band interpolation and Boltzmann transport (8 atoms, 9 bands, 609 irreducible k-points): 16 s on 4 vCPUs (AMD EPYC).", "BoltzTraP2, band interpolation and search for valleys (8 atoms, 9 bands, 609 irreducible k-points): 15 s on 4 vCPUs (AMD EPYC).", "Together these used 3.3 vCPU-hours."]}}